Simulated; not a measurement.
{"material": "amorphous Al₂Zr₂O₇ on GaN", "family": "amorphous insulators on GaN and silicon carbide", "design": {"channel": "GaN", "host": "Zr", "guest": "Al", "share": 0.5, "nitrogen": 0}, "what": "one periodic stack of amorphous Al₂Zr₂O₇ and GaN(0001), with two interfaces", "formula": "Al20Ga120Zr20H18N120O79", "method": "Quenched from the melt with the learned potential PET-MAD, and partly relaxed in r²SCAN with the channel's inner planes held. The barriers use this stack's line-up, HSE06 edges for the channel, and dielectric-dependent PBE0 edges for the vibrating glass. The channel is two mirrored halves, whose backs are capped with hydrogen and face each other across a gap.", "check_against_measurements": {"summary": "Barriers for holes were compared with 18 photoemission values from three groups, mostly of simple oxides on GaN. A change of insulator within one group's values was 0.63 eV off, against 1.03 eV for predicting no change, but among the metal oxides alone it was hardly better than predicting no change. Barriers for electrons failed the same check (1.6 eV off, no better than no change), and oxynitrides, the interface's own dipole and the other properties are unchecked.", "properties": {"barrier for holes": {"bar": "missed, with an error in a change of 0.63 eV, where 0.5 was allowed and predicting no change gives 1.03", "least_change_taken_as_resolved": "0.65 eV"}}, "failed": {"barrier for electrons": "an error in a change of 1.63 eV, against a bar of 0.50 and 1.60 for predicting no change"}}, "known_limit": "Against 12 measured cases on GaN and SiC, ten of this method's conduction edges were within about 0.8 eV, as often high as low. MgO's was about 3 eV too low, and that of an oxide of Al and Ti 1.5 eV too high. So a change in the barrier for electrons between insulators was no better than predicting none.", "caveats": ["By our own rule, a cell is partly crystallised if its cations' strongest Bragg peak is over half a perfect crystal's. Glassy ones have 0.15 to 0.4 of it, and some lie between.", "The hybrid's gaps of these glasses can miss those of real films by about 2 eV either way. Silica's is 9.9 eV against a measured 8.9 (Afanas'ev and Stesmans, 2000), and MgO's barriers on GaN are 2.3 eV for holes and 0.1 for electrons, against a measured 1.2 and 2.8 (Supardan and colleagues, 2019)."], "against_photoemission": "This very pair wasn't compared. In the check's Al₂O₃ on GaN, the insulator's conduction edge over the channel's valence edge is 0.13 eV above the median of 3 series of measurements (whose values span 0.8 eV), and the barrier for holes is within 0.1 eV of the median of 2 series of measurements (whose values span 0.8 eV). In the check's Al₀.₆₄Ti₀.₃₆O₁.₆₈ on GaN, the insulator's conduction edge over the channel's valence edge is 1.55 eV above one group's measured value, and the barrier for holes is 0.66 eV above one group's measured value. In the check's ZrO₂ on GaN, the insulator's conduction edge over the channel's valence edge is 0.32 eV below one group's measured value, and the barrier for holes is 0.75 eV above one group's measured value. This design may miss by another amount.", "quench_ps": 13.8, "partly_crystallised": false, "strongest_bragg_peak_of_the_cations": 0.233, "barriers_ev": {"electrons": 1.62, "holes": 1.559}, "r2scan_gap_at_one_k_point_ev": 2.399, "largest_force_left_ev_angstrom": 0.082, "structure_from_learned_potential": {"lattice_angstrom": [[9.567, 5.524, 0.0], [-9.567, 5.524, 0.0], [0.0, 0.0, 45.191]], "sites_fractional": [["Ga", 0.0061, 0.507, 0.621], ["Ga", 0.1765, 0.8383, 0.6219], ["Ga", 0.0007, 0.0036, 0.6207], ["Ga", 0.1698, 0.3367, 0.6194], ["Ga", 0.3345, 0.6674, 0.6187], ["Ga", 0.3364, 0.1695, 0.6223], ["Ga", 0.503, 0.4994, 0.6199], ["Ga", 0.6704, 0.8378, 0.6224], ["Ga", 0.5041, 0.007, 0.6219], ["Ga", 0.6714, 0.3387, 0.6234], ["Ga", 0.8367, 0.6703, 0.6221], ["Ga", 0.8363, 0.1731, 0.6189], ["N", 0.1706, 0.672, 0.6058], ["N", 0.3372, 0.0053, 0.6067], ["N", 0.1697, 0.1689, 0.6072], ["N", 0.3374, 0.5016, 0.6056], ["N", 0.5033, 0.8378, 0.6082], ["N", 0.5037, 0.3335, 0.6072], ["N", 0.6694, 0.6693, 0.6076], ["N", 0.8345, 0.0036, 0.6062], ["N", 0.6691, 0.1726, 0.6067], ["N", 0.8365, 0.5043, 0.6075], ["N", 0.0058, 0.837, 0.6085], ["N", 0.0053, 0.3403, 0.6062], ["Ga", 0.1667, 0.6675, 0.5631], ["Ga", 0.3338, 0.0007, 0.5638], ["Ga", 0.1675, 0.1666, 0.5636], ["Ga", 0.334, 0.5, 0.5628], ["Ga", 0.5011, 0.8347, 0.564], ["Ga", 0.5007, 0.3326, 0.5639], ["Ga", 0.6673, 0.6672, 0.5639], ["Ga", 0.8332, 0.0002, 0.5633], ["Ga", 0.6664, 0.1677, 0.5637], ["Ga", 0.8332, 0.5001, 0.5641], ["Ga", 0.0011, 0.8335, 0.5642], ["Ga", 0.0008, 0.3347, 0.5631], ["N", 0.0, 0.5, 0.5492], ["N", 0.1667, 0.8333, 0.5492], ["N", 0.0, 0.0, 0.5492], ["N", 0.1667, 0.3333, 0.5492], ["N", 0.3333, 0.6667, 0.5492], ["N", 0.3333, 0.1667, 0.5492], ["N", 0.5, 0.5, 0.5492], ["N", 0.6667, 0.8333, 0.5492], ["N", 0.5, 0.0, 0.5492], ["N", 0.6667, 0.3333, 0.5492], ["N", 0.8333, 0.6667, 0.5492], ["N", 0.8333, 0.1667, 0.5492], ["Ga", 0.0, 0.5, 0.5059], ["Ga", 0.1667, 0.8333, 0.5059], ["Ga", 0.0, 0.0, 0.5059], ["Ga", 0.1667, 0.3333, 0.5059], ["Ga", 0.3333, 0.6667, 0.5059], ["Ga", 0.3333, 0.1667, 0.5059], ["Ga", 0.5, 0.5, 0.5059], ["Ga", 0.6667, 0.8333, 0.5059], ["Ga", 0.5, 0.0, 0.5059], ["Ga", 0.6667, 0.3333, 0.5059], ["Ga", 0.8333, 0.6667, 0.5059], ["Ga", 0.8333, 0.1667, 0.5059], ["N", 0.1667, 0.6667, 0.4918], ["N", 0.3333, 1.0, 0.4918], ["N", 0.1667, 0.1667, 0.4918], ["N", 0.3333, 0.5, 0.4918], ["N", 0.5, 0.8333, 0.4918], ["N", 0.5, 0.3333, 0.4918], ["N", 0.6667, 0.6667, 0.4918], ["N", 0.8333, 1.0, 0.4918], ["N", 0.6667, 0.1667, 0.4918], ["N", 0.8333, 0.5, 0.4918], ["N", 0.0, 0.8333, 0.4918], ["N", 1.0, 0.3333, 0.4918], ["Ga", 0.1667, 0.6667, 0.4485], ["Ga", 0.3333, 1.0, 0.4485], ["Ga", 0.1667, 0.1667, 0.4485], ["Ga", 0.3333, 0.5, 0.4485], ["Ga", 0.5, 0.8333, 0.4485], ["Ga", 0.5, 0.3333, 0.4485], ["Ga", 0.6667, 0.6667, 0.4485], ["Ga", 0.8333, 1.0, 0.4485], ["Ga", 0.6667, 0.1667, 0.4485], ["Ga", 0.8333, 0.5, 0.4485], ["Ga", 0.0, 0.8333, 0.4485], ["Ga", 1.0, 0.3333, 0.4485], ["N", 0.0, 0.5, 0.4343], ["N", 0.1667, 0.8333, 0.4343], ["N", 0.0, 0.0, 0.4343], ["N", 0.1667, 0.3333, 0.4343], ["N", 0.3333, 0.6667, 0.4343], ["N", 0.3333, 0.1667, 0.4343], ["N", 0.5, 0.5, 0.4343], ["N", 0.6667, 0.8333, 0.4343], ["N", 0.5, 0.0, 0.4343], ["N", 0.6667, 0.3333, 0.4343], ["N", 0.8333, 0.6667, 0.4343], ["N", 0.8333, 0.1667, 0.4343], ["Ga", 0.0, 0.5, 0.391], ["Ga", 0.1667, 0.8333, 0.391], ["Ga", 0.0, 0.0, 0.391], ["Ga", 0.1667, 0.3333, 0.391], ["Ga", 0.3333, 0.6667, 0.391], ["Ga", 0.3333, 0.1667, 0.391], ["Ga", 0.5, 0.5, 0.391], ["Ga", 0.6667, 0.8333, 0.391], ["Ga", 0.5, 0.0, 0.391], ["Ga", 0.6667, 0.3333, 0.391], ["Ga", 0.8333, 0.6667, 0.391], ["Ga", 0.8333, 0.1667, 0.391], ["N", 0.1667, 0.6667, 0.3768], ["N", 0.3333, 1.0, 0.3768], ["N", 0.1667, 0.1667, 0.3768], ["N", 0.3333, 0.5, 0.3768], ["N", 0.5, 0.8333, 0.3768], ["N", 0.5, 0.3333, 0.3768], ["N", 0.6667, 0.6667, 0.3768], ["N", 0.8333, 1.0, 0.3768], ["N", 0.6667, 0.1667, 0.3768], ["N", 0.8333, 0.5, 0.3768], ["N", 0.0, 0.8333, 0.3768], ["N", 1.0, 0.3333, 0.3768], ["H", 0.3333, 1.0, 0.3543], ["H", 0.1667, 0.1667, 0.3543], ["H", 0.3333, 0.5, 0.3543], ["H", 0.5, 0.8333, 0.3543], ["H", 0.6667, 0.6667, 0.3543], ["H", 0.6667, 0.1667, 0.3543], ["H", 0.8333, 0.5, 0.3543], ["H", 0.0, 0.8333, 0.3543], ["H", 1.0, 0.3333, 0.3543], ["Ga", 0.0047, 0.5031, 0.9986], ["Ga", 0.1672, 0.8315, 0.998], ["Ga", 0.0037, 1.0, 0.0037], ["Ga", 0.1666, 0.3341, 0.0013], ["Ga", 0.3332, 0.6648, 0.9988], ["Ga", 0.335, 0.1682, 0.9987], ["Ga", 0.5043, 0.4949, 0.9955], ["Ga", 0.6655, 0.8293, 0.0014], ["Ga", 0.5025, 0.9988, 0.9989], ["Ga", 0.6654, 0.3285, 0.0003], ["Ga", 0.8347, 0.6664, 0.9997], ["Ga", 0.8323, 0.1662, 0.003], ["N", 0.1685, 0.6662, 0.0138], ["N", 0.3351, 0.0004, 0.0119], ["N", 0.1708, 0.169, 0.0146], ["N", 0.3375, 0.4993, 0.0122], ["N", 0.4992, 0.8318, 0.0138], ["N", 0.4999, 0.3306, 0.0141], ["N", 0.664, 0.6614, 0.014], ["N", 0.8333, 0.9987, 0.015], ["N", 0.6641, 0.1627, 0.0153], ["N", 0.8348, 0.4974, 0.0125], ["N", 0.0049, 0.8329, 0.0152], ["N", 0.0012, 0.3359, 0.0148], ["Ga", 0.167, 0.6667, 0.0569], ["Ga", 0.3335, 0.0001, 0.0563], ["Ga", 0.1682, 0.1675, 0.0578], ["Ga", 0.3354, 0.5007, 0.0563], ["Ga", 0.4997, 0.8333, 0.0572], ["Ga", 0.4997, 0.3335, 0.0569], ["Ga", 0.6657, 0.6648, 0.0569], ["Ga", 0.8328, 0.9994, 0.0581], ["Ga", 0.6655, 0.166, 0.0579], ["Ga", 0.8338, 0.4997, 0.0567], ["Ga", 0.001, 0.8324, 0.0577], ["Ga", 0.0007, 0.3347, 0.0578], ["N", 0.0, 0.5, 0.0716], ["N", 0.1667, 0.8333, 0.0716], ["N", 0.0, 0.0, 0.0716], ["N", 0.1667, 0.3333, 0.0716], ["N", 0.3333, 0.6667, 0.0716], ["N", 0.3333, 0.1667, 0.0716], ["N", 0.5, 0.5, 0.0716], ["N", 0.6667, 0.8333, 0.0716], ["N", 0.5, 0.0, 0.0716], ["N", 0.6667, 0.3333, 0.0716], ["N", 0.8333, 0.6667, 0.0716], ["N", 0.8333, 0.1667, 0.0716], ["Ga", 0.0, 0.5, 0.1149], ["Ga", 0.1667, 0.8333, 0.1149], ["Ga", 0.0, 0.0, 0.1149], ["Ga", 0.1667, 0.3333, 0.1149], ["Ga", 0.3333, 0.6667, 0.1149], ["Ga", 0.3333, 0.1667, 0.1149], ["Ga", 0.5, 0.5, 0.1149], ["Ga", 0.6667, 0.8333, 0.1149], ["Ga", 0.5, 0.0, 0.1149], ["Ga", 0.6667, 0.3333, 0.1149], ["Ga", 0.8333, 0.6667, 0.1149], ["Ga", 0.8333, 0.1667, 0.1149], ["N", 0.1667, 0.6667, 0.1291], ["N", 0.3333, 1.0, 0.1291], ["N", 0.1667, 0.1667, 0.1291], ["N", 0.3333, 0.5, 0.1291], ["N", 0.5, 0.8333, 0.1291], ["N", 0.5, 0.3333, 0.1291], ["N", 0.6667, 0.6667, 0.1291], ["N", 0.8333, 1.0, 0.1291], ["N", 0.6667, 0.1667, 0.1291], ["N", 0.8333, 0.5, 0.1291], ["N", 0.0, 0.8333, 0.1291], ["N", 1.0, 0.3333, 0.1291], ["Ga", 0.1667, 0.6667, 0.1724], ["Ga", 0.3333, 1.0, 0.1724], ["Ga", 0.1667, 0.1667, 0.1724], ["Ga", 0.3333, 0.5, 0.1724], ["Ga", 0.5, 0.8333, 0.1724], ["Ga", 0.5, 0.3333, 0.1724], ["Ga", 0.6667, 0.6667, 0.1724], ["Ga", 0.8333, 1.0, 0.1724], ["Ga", 0.6667, 0.1667, 0.1724], ["Ga", 0.8333, 0.5, 0.1724], ["Ga", 0.0, 0.8333, 0.1724], ["Ga", 1.0, 0.3333, 0.1724], ["N", 0.0, 0.5, 0.1866], ["N", 0.1667, 0.8333, 0.1866], ["N", 0.0, 0.0, 0.1866], ["N", 0.1667, 0.3333, 0.1866], ["N", 0.3333, 0.6667, 0.1866], ["N", 0.3333, 0.1667, 0.1866], ["N", 0.5, 0.5, 0.1866], ["N", 0.6667, 0.8333, 0.1866], ["N", 0.5, 0.0, 0.1866], ["N", 0.6667, 0.3333, 0.1866], ["N", 0.8333, 0.6667, 0.1866], ["N", 0.8333, 0.1667, 0.1866], ["Ga", 0.0, 0.5, 0.2299], ["Ga", 0.1667, 0.8333, 0.2299], ["Ga", 0.0, 0.0, 0.2299], ["Ga", 0.1667, 0.3333, 0.2299], ["Ga", 0.3333, 0.6667, 0.2299], ["Ga", 0.3333, 0.1667, 0.2299], ["Ga", 0.5, 0.5, 0.2299], ["Ga", 0.6667, 0.8333, 0.2299], ["Ga", 0.5, 0.0, 0.2299], ["Ga", 0.6667, 0.3333, 0.2299], ["Ga", 0.8333, 0.6667, 0.2299], ["Ga", 0.8333, 0.1667, 0.2299], ["N", 0.1667, 0.6667, 0.2441], ["N", 0.3333, 1.0, 0.2441], ["N", 0.1667, 0.1667, 0.2441], ["N", 0.3333, 0.5, 0.2441], ["N", 0.5, 0.8333, 0.2441], ["N", 0.5, 0.3333, 0.2441], ["N", 0.6667, 0.6667, 0.2441], ["N", 0.8333, 1.0, 0.2441], ["N", 0.6667, 0.1667, 0.2441], ["N", 0.8333, 0.5, 0.2441], ["N", 0.0, 0.8333, 0.2441], ["N", 1.0, 0.3333, 0.2441], ["H", 0.3333, 1.0, 0.2666], ["H", 0.1667, 0.1667, 0.2666], ["H", 0.3333, 0.5, 0.2666], ["H", 0.5, 0.8333, 0.2666], ["H", 0.6667, 0.6667, 0.2666], ["H", 0.6667, 0.1667, 0.2666], ["H", 0.8333, 0.5, 0.2666], ["H", 0.0, 0.8333, 0.2666], ["H", 1.0, 0.3333, 0.2666], ["O", 0.0134, 0.7039, 0.904], ["Zr", 0.9977, 0.1847, 0.6847], ["Zr", 0.9919, 0.1995, 0.8805], ["Zr", 0.8014, 0.3005, 0.8139], ["Zr", 0.521, 0.8162, 0.7313], ["O", 0.5127, 0.0405, 0.6622], ["O", 0.4743, 0.8805, 0.8337], ["O", 0.2407, 0.5601, 0.7549], ["O", 0.7748, 0.7299, 0.869], ["O", 0.0729, 0.3003, 0.7223], ["O", 0.3388, 0.1585, 0.6638], ["Al", 0.5718, 0.3477, 0.7636], ["O", 0.629, 0.2851, 0.9605], ["O", 0.8427, 0.0115, 0.8652], ["Zr", 0.3681, 0.7023, 0.863], ["Al", 0.187, 0.0722, 0.8493], ["Al", 0.3545, 0.0174, 0.6813], ["O", 0.8855, 0.6987, 0.7221], ["O", 0.448, 0.4029, 0.7717], ["Zr", 0.2691, 0.7044, 0.7833], ["O", 0.4909, 0.7142, 0.779], ["O", 0.0472, 0.9246, 0.866], ["O", 0.692, 0.8403, 0.6627], ["O", 0.3172, 0.1844, 0.9559], ["O", 0.9105, 0.5091, 0.8292], ["Al", 0.1394, 0.0729, 0.7375], ["O", 0.374, 0.475, 0.7106], ["O", 0.6818, 0.836, 0.96], ["O", 0.263, 0.9101, 0.8097], ["O", 0.1048, 0.1752, 0.7654], ["O", 0.4512, 0.5844, 0.8467], ["Zr", 0.5083, 0.561, 0.8018], ["O", 0.3617, 0.7511, 0.7063], ["Al", 0.2126, 0.6951, 0.6815], ["O", 0.3673, 0.1314, 0.8524], ["O", 0.4745, 0.1608, 0.7707], ["O", 0.1617, 0.5637, 0.8795], ["O", 0.543, 0.423, 0.8834], ["O", 0.8474, 0.1997, 0.6594], ["O", 0.9815, 0.0205, 0.717], ["Al", 0.9912, 0.3287, 0.9459], ["O", 0.3491, 0.7931, 0.9039], ["Zr", 0.881, 0.5335, 0.691], ["Al", 0.9347, 0.7929, 0.8907], ["Al", 0.7957, 0.571, 0.8063], ["O", 0.4927, 0.1735, 0.7083], ["O", 0.5647, 0.0121, 0.721], ["O", 0.8327, 0.2034, 0.963], ["O", 0.9362, 0.2768, 0.7837], ["Zr", 0.5048, 0.8149, 0.9332], ["O", 0.0053, 0.007, 0.9623], ["O", 0.346, 0.679, 0.9578], ["Zr", 0.1514, 0.6831, 0.9268], ["Zr", 0.0844, 0.2334, 0.809], ["O", 0.6413, 0.5228, 0.8284], ["O", 0.9332, 0.7526, 0.8103], ["O", 0.1433, 0.2089, 0.8512], ["Al", 0.4348, 0.0376, 0.7404], ["O", 0.6286, 0.2352, 0.8448], ["O", 0.1053, 0.0257, 0.8135], ["O", 0.0831, 0.6629, 0.7088], ["O", 0.7273, 0.3995, 0.7865], ["Al", 0.5263, 0.2647, 0.872], ["Zr", 0.6767, 0.1576, 0.9314], ["Al", 0.086, 0.7844, 0.7346], ["Zr", 0.2551, 0.3886, 0.7486], ["O", 0.8178, 0.1152, 0.7099], ["O", 0.0269, 0.5483, 0.661], ["O", 0.4224, 0.8919, 0.7652], ["O", 0.3014, 0.6237, 0.6588], ["O", 0.8513, 0.7043, 0.9612], ["O", 0.256, 0.4058, 0.7985], ["O", 0.8422, 0.6817, 0.664], ["Zr", 0.4528, 0.3301, 0.6957], ["O", 0.1056, 0.7216, 0.7703], ["O", 0.5333, 0.9945, 0.9572], ["O", 0.1733, 0.339, 0.6616], ["O", 0.7041, 0.6185, 0.7766], ["O", 0.2641, 0.9519, 0.7191], ["O", 0.6869, 0.3585, 0.6646], ["Al", 0.5009, 0.31, 0.9408], ["O", 0.6193, 0.4448, 0.7273], ["O", 0.985, 0.3237, 0.842], ["O", 0.5532, 0.7398, 0.8934], ["O", 0.1764, 0.8109, 0.9581], ["Al", 0.7141, 0.6285, 0.7383], ["O", 0.5418, 0.2157, 0.9098], ["Zr", 0.6429, 0.9122, 0.7984], ["O", 0.1258, 0.2999, 0.9603], ["Al", 0.7302, 0.8806, 0.8907], ["O", 0.6769, 0.9955, 0.9103], ["O", 0.285, 0.2223, 0.7232], ["O", 0.0354, 0.5004, 0.9563], ["Al", 0.1008, 0.8683, 0.7935], ["O", 0.6538, 0.1026, 0.8016], ["Al", 0.3286, 0.4943, 0.6744], ["Zr", 0.8314, 0.8359, 0.6878], ["O", 0.9099, 0.281, 0.9105], ["O", 0.7181, 0.9519, 0.7572], ["O", 0.0833, 0.9206, 0.7574], ["Al", 0.1479, 0.16, 0.9456], ["O", 0.1062, 0.1723, 0.9094], ["O", 0.8721, 0.0334, 0.8051], ["O", 0.6817, 0.7809, 0.8207], ["O", 0.4654, 0.4683, 0.6603], ["Al", 0.6009, 0.5757, 0.8633], ["Zr", 0.8883, 0.8905, 0.8315], ["Al", 0.8474, 0.85, 0.9506], ["O", 0.8154, 0.3596, 0.7128], ["Al", 0.0626, 0.5157, 0.846], ["O", 0.9835, 0.0112, 0.6616], ["Zr", 0.4581, 0.0556, 0.8178], ["Zr", 0.6861, 0.1801, 0.6911], ["O", 0.2191, 0.6285, 0.826], ["Zr", 0.9023, 0.1331, 0.7503], ["O", 0.5129, 0.4605, 0.9564], ["O", 0.86, 0.8727, 0.9131], ["O", 0.6654, 0.7393, 0.7196], ["O", 0.2328, 0.8499, 0.6621]]}, "structure_after_r2scan": {"lattice_angstrom": [[9.567, 5.524, 0.0], [-9.567, 5.524, 0.0], [0.0, 0.0, 45.191]], "sites_fractional": [["Ga", 0.0042, 0.5064, 0.6214], ["Ga", 0.1747, 0.8373, 0.6215], ["Ga", 0.998, 0.0014, 0.6216], ["Ga", 0.1667, 0.335, 0.62], ["Ga", 0.3323, 0.6661, 0.6188], ["Ga", 0.3339, 0.1673, 0.6222], ["Ga", 0.4996, 0.4975, 0.6209], ["Ga", 0.6675, 0.8351, 0.6222], ["Ga", 0.5025, 0.0061, 0.6214], ["Ga", 0.6711, 0.3383, 0.6225], ["Ga", 0.8348, 0.6696, 0.6211], ["Ga", 0.8338, 0.1715, 0.6188], ["N", 0.1686, 0.6708, 0.6057], ["N", 0.3358, 0.0043, 0.6065], ["N", 0.167, 0.1674, 0.6076], ["N", 0.3348, 0.4995, 0.6059], ["N", 0.5011, 0.8364, 0.6079], ["N", 0.5016, 0.3325, 0.6075], ["N", 0.6656, 0.6665, 0.6074], ["N", 0.8327, 0.002, 0.6064], ["N", 0.6677, 0.1715, 0.6063], ["N", 0.8362, 0.504, 0.607], ["N", 0.0049, 0.8372, 0.6082], ["N", 0.0033, 0.3395, 0.6064], ["Ga", 0.1663, 0.6673, 0.5631], ["Ga", 0.3336, 0.0006, 0.5637], ["Ga", 0.1669, 0.1665, 0.5639], ["Ga", 0.3337, 0.4996, 0.5631], ["Ga", 0.5008, 0.8345, 0.564], ["Ga", 0.5004, 0.3328, 0.5641], ["Ga", 0.6664, 0.6666, 0.5639], ["Ga", 0.8331, 0.9999, 0.5635], ["Ga", 0.6663, 0.1676, 0.5635], ["Ga", 0.8335, 0.5002, 0.5639], ["Ga", 0.0011, 0.834, 0.5642], ["Ga", 0.0008, 0.3348, 0.5633], ["N", 0.0, 0.5, 0.5492], ["N", 0.1667, 0.8333, 0.5492], ["N", 0.0, 0.0, 0.5492], ["N", 0.1667, 0.3333, 0.5492], ["N", 0.3333, 0.6667, 0.5492], ["N", 0.3333, 0.1667, 0.5492], ["N", 0.5, 0.5, 0.5492], ["N", 0.6667, 0.8333, 0.5492], ["N", 0.5, 0.0, 0.5492], ["N", 0.6667, 0.3333, 0.5492], ["N", 0.8333, 0.6667, 0.5492], ["N", 0.8333, 0.1667, 0.5492], ["Ga", 0.0, 0.5, 0.5059], ["Ga", 0.1667, 0.8333, 0.5059], ["Ga", 0.0, 0.0, 0.5059], ["Ga", 0.1667, 0.3333, 0.5059], ["Ga", 0.3333, 0.6667, 0.5059], ["Ga", 0.3333, 0.1667, 0.5059], ["Ga", 0.5, 0.5, 0.5059], ["Ga", 0.6667, 0.8333, 0.5059], ["Ga", 0.5, 0.0, 0.5059], ["Ga", 0.6667, 0.3333, 0.5059], ["Ga", 0.8333, 0.6667, 0.5059], ["Ga", 0.8333, 0.1667, 0.5059], ["N", 0.1667, 0.6667, 0.4918], ["N", 0.3333, 1.0, 0.4918], ["N", 0.1667, 0.1667, 0.4918], ["N", 0.3333, 0.5, 0.4918], ["N", 0.5, 0.8333, 0.4918], ["N", 0.5, 0.3333, 0.4918], ["N", 0.6667, 0.6667, 0.4918], ["N", 0.8333, 1.0, 0.4918], ["N", 0.6667, 0.1667, 0.4918], ["N", 0.8333, 0.5, 0.4918], ["N", 0.0, 0.8333, 0.4918], ["N", 1.0, 0.3333, 0.4918], ["Ga", 0.1667, 0.6667, 0.4485], ["Ga", 0.3333, 1.0, 0.4485], ["Ga", 0.1667, 0.1667, 0.4485], ["Ga", 0.3333, 0.5, 0.4485], ["Ga", 0.5, 0.8333, 0.4485], ["Ga", 0.5, 0.3333, 0.4485], ["Ga", 0.6667, 0.6667, 0.4485], ["Ga", 0.8333, 1.0, 0.4485], ["Ga", 0.6667, 0.1667, 0.4485], ["Ga", 0.8333, 0.5, 0.4485], ["Ga", 0.0, 0.8333, 0.4485], ["Ga", 1.0, 0.3333, 0.4485], ["N", 0.0, 0.5, 0.4343], ["N", 0.1667, 0.8333, 0.4343], ["N", 0.0, 0.0, 0.4343], ["N", 0.1667, 0.3333, 0.4343], ["N", 0.3333, 0.6667, 0.4343], ["N", 0.3333, 0.1667, 0.4343], ["N", 0.5, 0.5, 0.4343], ["N", 0.6667, 0.8333, 0.4343], ["N", 0.5, 0.0, 0.4343], ["N", 0.6667, 0.3333, 0.4343], ["N", 0.8333, 0.6667, 0.4343], ["N", 0.8333, 0.1667, 0.4343], ["Ga", 0.0, 0.5, 0.391], ["Ga", 0.1667, 0.8333, 0.391], ["Ga", 0.0, 0.0, 0.391], ["Ga", 0.1667, 0.3333, 0.391], ["Ga", 0.3333, 0.6667, 0.391], ["Ga", 0.3333, 0.1667, 0.391], ["Ga", 0.5, 0.5, 0.391], ["Ga", 0.6667, 0.8333, 0.391], ["Ga", 0.5, 0.0, 0.391], ["Ga", 0.6667, 0.3333, 0.391], ["Ga", 0.8333, 0.6667, 0.391], ["Ga", 0.8333, 0.1667, 0.391], ["N", 0.1667, 0.6667, 0.3768], ["N", 0.3333, 1.0, 0.3768], ["N", 0.1667, 0.1667, 0.3768], ["N", 0.3333, 0.5, 0.3768], ["N", 0.5, 0.8333, 0.3768], ["N", 0.5, 0.3333, 0.3768], ["N", 0.6667, 0.6667, 0.3768], ["N", 0.8333, 1.0, 0.3768], ["N", 0.6667, 0.1667, 0.3768], ["N", 0.8333, 0.5, 0.3768], ["N", 0.0, 0.8333, 0.3768], ["N", 1.0, 0.3333, 0.3768], ["H", 0.3333, 1.0, 0.3543], ["H", 0.1667, 0.1667, 0.3543], ["H", 0.3333, 0.5, 0.3543], ["H", 0.5, 0.8333, 0.3543], ["H", 0.6667, 0.6667, 0.3543], ["H", 0.6667, 0.1667, 0.3543], ["H", 0.8333, 0.5, 0.3543], ["H", 0.0, 0.8333, 0.3543], ["H", 1.0, 0.3333, 0.3543], ["Ga", 0.0024, 0.502, 0.9987], ["Ga", 0.1647, 0.8301, 0.9979], ["Ga", 0.0007, 0.9981, 0.0035], ["Ga", 0.1642, 0.3331, 0.0011], ["Ga", 0.3309, 0.6636, 0.9991], ["Ga", 0.332, 0.1671, 0.9987], ["Ga", 0.5018, 0.4941, 0.9956], ["Ga", 0.6623, 0.828, 0.0014], ["Ga", 0.5004, 0.9983, 0.999], ["Ga", 0.6627, 0.3276, 0.0001], ["Ga", 0.8322, 0.6656, 0.9997], ["Ga", 0.8299, 0.1653, 0.0031], ["N", 0.1662, 0.6652, 0.0138], ["N", 0.3327, 0.9996, 0.0118], ["N", 0.1679, 0.1676, 0.0145], ["N", 0.3351, 0.498, 0.0123], ["N", 0.497, 0.8313, 0.014], ["N", 0.4973, 0.3294, 0.0141], ["N", 0.6617, 0.6606, 0.0141], ["N", 0.831, 0.9977, 0.0149], ["N", 0.6621, 0.1623, 0.0153], ["N", 0.8327, 0.4967, 0.0124], ["N", 0.0027, 0.8318, 0.0151], ["N", 0.9992, 0.3351, 0.0148], ["Ga", 0.1666, 0.6666, 0.057], ["Ga", 0.3331, 0.0, 0.0563], ["Ga", 0.1679, 0.1674, 0.0578], ["Ga", 0.3351, 0.5004, 0.0563], ["Ga", 0.4994, 0.8332, 0.0572], ["Ga", 0.4994, 0.3334, 0.0569], ["Ga", 0.6653, 0.6647, 0.057], ["Ga", 0.8325, 0.9993, 0.0581], ["Ga", 0.6651, 0.166, 0.0579], ["Ga", 0.8335, 0.4996, 0.0566], ["Ga", 0.0007, 0.8323, 0.0577], ["Ga", 0.0004, 0.3346, 0.0578], ["N", 0.0, 0.5, 0.0716], ["N", 0.1667, 0.8333, 0.0716], ["N", 0.0, 0.0, 0.0716], ["N", 0.1667, 0.3333, 0.0716], ["N", 0.3333, 0.6667, 0.0716], ["N", 0.3333, 0.1667, 0.0716], ["N", 0.5, 0.5, 0.0716], ["N", 0.6667, 0.8333, 0.0716], ["N", 0.5, 0.0, 0.0716], ["N", 0.6667, 0.3333, 0.0716], ["N", 0.8333, 0.6667, 0.0716], ["N", 0.8333, 0.1667, 0.0716], ["Ga", 0.0, 0.5, 0.1149], ["Ga", 0.1667, 0.8333, 0.1149], ["Ga", 0.0, 0.0, 0.1149], ["Ga", 0.1667, 0.3333, 0.1149], ["Ga", 0.3333, 0.6667, 0.1149], ["Ga", 0.3333, 0.1667, 0.1149], ["Ga", 0.5, 0.5, 0.1149], ["Ga", 0.6667, 0.8333, 0.1149], ["Ga", 0.5, 0.0, 0.1149], ["Ga", 0.6667, 0.3333, 0.1149], ["Ga", 0.8333, 0.6667, 0.1149], ["Ga", 0.8333, 0.1667, 0.1149], ["N", 0.1667, 0.6667, 0.1291], ["N", 0.3333, 1.0, 0.1291], ["N", 0.1667, 0.1667, 0.1291], ["N", 0.3333, 0.5, 0.1291], ["N", 0.5, 0.8333, 0.1291], ["N", 0.5, 0.3333, 0.1291], ["N", 0.6667, 0.6667, 0.1291], ["N", 0.8333, 1.0, 0.1291], ["N", 0.6667, 0.1667, 0.1291], ["N", 0.8333, 0.5, 0.1291], ["N", 0.0, 0.8333, 0.1291], ["N", 1.0, 0.3333, 0.1291], ["Ga", 0.1667, 0.6667, 0.1724], ["Ga", 0.3333, 1.0, 0.1724], ["Ga", 0.1667, 0.1667, 0.1724], ["Ga", 0.3333, 0.5, 0.1724], ["Ga", 0.5, 0.8333, 0.1724], ["Ga", 0.5, 0.3333, 0.1724], ["Ga", 0.6667, 0.6667, 0.1724], ["Ga", 0.8333, 1.0, 0.1724], ["Ga", 0.6667, 0.1667, 0.1724], ["Ga", 0.8333, 0.5, 0.1724], ["Ga", 0.0, 0.8333, 0.1724], ["Ga", 1.0, 0.3333, 0.1724], ["N", 0.0, 0.5, 0.1866], ["N", 0.1667, 0.8333, 0.1866], ["N", 0.0, 0.0, 0.1866], ["N", 0.1667, 0.3333, 0.1866], ["N", 0.3333, 0.6667, 0.1866], ["N", 0.3333, 0.1667, 0.1866], ["N", 0.5, 0.5, 0.1866], ["N", 0.6667, 0.8333, 0.1866], ["N", 0.5, 0.0, 0.1866], ["N", 0.6667, 0.3333, 0.1866], ["N", 0.8333, 0.6667, 0.1866], ["N", 0.8333, 0.1667, 0.1866], ["Ga", 0.0, 0.5, 0.2299], ["Ga", 0.1667, 0.8333, 0.2299], ["Ga", 0.0, 0.0, 0.2299], ["Ga", 0.1667, 0.3333, 0.2299], ["Ga", 0.3333, 0.6667, 0.2299], ["Ga", 0.3333, 0.1667, 0.2299], ["Ga", 0.5, 0.5, 0.2299], ["Ga", 0.6667, 0.8333, 0.2299], ["Ga", 0.5, 0.0, 0.2299], ["Ga", 0.6667, 0.3333, 0.2299], ["Ga", 0.8333, 0.6667, 0.2299], ["Ga", 0.8333, 0.1667, 0.2299], ["N", 0.1667, 0.6667, 0.2441], ["N", 0.3333, 1.0, 0.2441], ["N", 0.1667, 0.1667, 0.2441], ["N", 0.3333, 0.5, 0.2441], ["N", 0.5, 0.8333, 0.2441], ["N", 0.5, 0.3333, 0.2441], ["N", 0.6667, 0.6667, 0.2441], ["N", 0.8333, 1.0, 0.2441], ["N", 0.6667, 0.1667, 0.2441], ["N", 0.8333, 0.5, 0.2441], ["N", 0.0, 0.8333, 0.2441], ["N", 1.0, 0.3333, 0.2441], ["H", 0.3333, 1.0, 0.2666], ["H", 0.1667, 0.1667, 0.2666], ["H", 0.3333, 0.5, 0.2666], ["H", 0.5, 0.8333, 0.2666], ["H", 0.6667, 0.6667, 0.2666], ["H", 0.6667, 0.1667, 0.2666], ["H", 0.8333, 0.5, 0.2666], ["H", 0.0, 0.8333, 0.2666], ["H", 1.0, 0.3333, 0.2666], ["O", 0.9994, 0.6968, 0.904], ["Zr", 0.9858, 0.1784, 0.6849], ["Zr", 0.9767, 0.1908, 0.8809], ["Zr", 0.7846, 0.2953, 0.8147], ["Zr", 0.5046, 0.8094, 0.7312], ["O", 0.5106, 0.0415, 0.6615], ["O", 0.4547, 0.868, 0.833], ["O", 0.2223, 0.5538, 0.7573], ["O", 0.7612, 0.7204, 0.8687], ["O", 0.0585, 0.2953, 0.7229], ["O", 0.331, 0.1516, 0.6637], ["Al", 0.5518, 0.3419, 0.7648], ["O", 0.6244, 0.2853, 0.9603], ["O", 0.8287, 0.0034, 0.8653], ["Zr", 0.3525, 0.6951, 0.8639], ["Al", 0.1699, 0.0624, 0.8485], ["Al", 0.3535, 0.0132, 0.681], ["O", 0.839, 0.6762, 0.7183], ["O", 0.4239, 0.3908, 0.7733], ["Zr", 0.2647, 0.7029, 0.7862], ["O", 0.4743, 0.7067, 0.7794], ["O", 0.0315, 0.9138, 0.8652], ["O", 0.6804, 0.8301, 0.6624], ["O", 0.3109, 0.1825, 0.9558], ["O", 0.8941, 0.5032, 0.8301], ["Al", 0.111, 0.0683, 0.7389], ["O", 0.3545, 0.4647, 0.7116], ["O", 0.6745, 0.8333, 0.9599], ["O", 0.2475, 0.9043, 0.8105], ["O", 0.0806, 0.168, 0.7665], ["O", 0.4361, 0.5776, 0.8476], ["Zr", 0.4899, 0.5527, 0.8026], ["O", 0.3386, 0.7312, 0.7075], ["Al", 0.1971, 0.6875, 0.6807], ["O", 0.3509, 0.1258, 0.8523], ["O", 0.4618, 0.1555, 0.7712], ["O", 0.1463, 0.5566, 0.8809], ["O", 0.5263, 0.4153, 0.8839], ["O", 0.8414, 0.1962, 0.6592], ["O", 0.9556, 0.0117, 0.7182], ["Al", 0.9844, 0.3249, 0.9458], ["O", 0.3375, 0.788, 0.9043], ["Zr", 0.868, 0.5345, 0.6907], ["Al", 0.9201, 0.7848, 0.8904], ["Al", 0.7766, 0.5633, 0.8059], ["O", 0.4855, 0.1723, 0.708], ["O", 0.5541, 0.0052, 0.7199], ["O", 0.8269, 0.2, 0.9631], ["O", 0.916, 0.2712, 0.7846], ["Zr", 0.4953, 0.8128, 0.9337], ["O", 0.999, 0.0037, 0.9621], ["O", 0.3409, 0.6749, 0.9583], ["Zr", 0.139, 0.6782, 0.9266], ["Zr", 0.0636, 0.2271, 0.8098], ["O", 0.6236, 0.5139, 0.8286], ["O", 0.9152, 0.7443, 0.8081], ["O", 0.1245, 0.1979, 0.8512], ["Al", 0.4348, 0.0387, 0.7407], ["O", 0.6113, 0.2274, 0.8454], ["O", 0.0871, 0.0155, 0.8128], ["O", 0.0687, 0.6716, 0.708], ["O", 0.7094, 0.3917, 0.7872], ["Al", 0.5095, 0.257, 0.8725], ["Zr", 0.6707, 0.1576, 0.9314], ["Al", 0.1223, 0.7989, 0.735], ["Zr", 0.2354, 0.385, 0.7496], ["O", 0.807, 0.1202, 0.7099], ["O", 0.0235, 0.5488, 0.6615], ["O", 0.4151, 0.891, 0.766], ["O", 0.2951, 0.6217, 0.6586], ["O", 0.8447, 0.7022, 0.9611], ["O", 0.2351, 0.3978, 0.8], ["O", 0.8371, 0.6813, 0.6621], ["Zr", 0.4266, 0.3169, 0.6967], ["O", 0.1061, 0.7215, 0.7704], ["O", 0.5277, 0.9934, 0.9575], ["O", 0.164, 0.3345, 0.6623], ["O", 0.6789, 0.6038, 0.7761], ["O", 0.2747, 0.9439, 0.7185], ["O", 0.6926, 0.36, 0.6633], ["Al", 0.4937, 0.308, 0.9408], ["O", 0.5865, 0.429, 0.7284], ["O", 0.9677, 0.3173, 0.8432], ["O", 0.5425, 0.7371, 0.894], ["O", 0.1689, 0.8076, 0.9579], ["Al", 0.6806, 0.6132, 0.7376], ["O", 0.5302, 0.2105, 0.91], ["Zr", 0.6284, 0.9063, 0.7987], ["O", 0.1198, 0.2973, 0.9603], ["Al", 0.7183, 0.8769, 0.8913], ["O", 0.6676, 0.9937, 0.9104], ["O", 0.2593, 0.2055, 0.7232], ["O", 0.0289, 0.4966, 0.9563], ["Al", 0.087, 0.8612, 0.7929], ["O", 0.6381, 0.0955, 0.8028], ["Al", 0.3184, 0.4924, 0.6753], ["Zr", 0.8158, 0.8232, 0.6885], ["O", 0.8992, 0.278, 0.9108], ["O", 0.7028, 0.9481, 0.7575], ["O", 0.0833, 0.9167, 0.7555], ["Al", 0.1409, 0.1573, 0.9455], ["O", 0.0927, 0.1667, 0.9097], ["O", 0.8532, 0.026, 0.8065], ["O", 0.6656, 0.771, 0.8203], ["O", 0.4539, 0.4624, 0.6613], ["Al", 0.5862, 0.5682, 0.8637], ["Zr", 0.8713, 0.8807, 0.8312], ["Al", 0.8399, 0.8472, 0.9505], ["O", 0.8013, 0.3621, 0.7137], ["Al", 0.0446, 0.5086, 0.8476], ["O", 0.9739, 0.0049, 0.6625], ["Zr", 0.443, 0.0496, 0.8182], ["Zr", 0.6797, 0.1847, 0.6907], ["O", 0.2018, 0.6218, 0.8279], ["Zr", 0.881, 0.1313, 0.7504], ["O", 0.5069, 0.4589, 0.9564], ["O", 0.8487, 0.8674, 0.9129], ["O", 0.6379, 0.7304, 0.7196], ["O", 0.2301, 0.848, 0.6616]]}, "definitions": "The barrier for holes is the channel's valence edge less the insulator's, and that for electrons is the insulator's conduction edge less the channel's. By our own rule, the glass's valence edge passes over one filled level for every 20 anions, which in oxides usually puts it 0.2 to 0.7 eV under the highest, and with nitrogen can put it further. Its conduction edge passes over up to as many empty levels that are spread over fewer than ten atoms.", "run_times": ["r²SCAN and HSE06 on the channel's crystal (4 atoms): 11 s on 16 vCPUs (Intel Xeon).", "melt, quench and vibrations of the glass with PET-MAD, 6 runs (110 atoms): 1,083 to 4,447 s each on 4 vCPUs (AMD EPYC, Intel Xeon).", "r²SCAN relaxation of the glass in the DFT code, 6 runs (110 atoms): 102 to 348 s each on 16 vCPUs (AMD EPYC, Intel Xeon).", "levels of the glass in the DFT code, once with HSE06 and twice with dielectric-dependent PBE0, 6 runs (110 atoms): 188 to 1,112 s each on 16 vCPUs (AMD EPYC, Intel Xeon).", "melt and quench of the insulator on the channel with PET-MAD, 10 runs (287 atoms): 659 to 1,828 s each on 16 vCPUs (AMD EPYC, Intel Xeon).", "r²SCAN relaxation of the stack in the DFT code, 10 runs (377 atoms): 297 to 1,353 s each on 16 vCPUs (AMD EPYC, Intel Xeon)."]}